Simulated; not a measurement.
{"material": "HfO2 with Al on 12.5% of the cation sites and compensating vacancies on 3.12% of the O sites, as a (001) film at 0% biaxial strain", "series": ["HfO2 with 2n Al on cation sites and n anion vacancies, in a cell of 32 formula units, as a (001) film at 0% strain: the number n changes", "Fluorite oxides with 4 Al on cation sites and 2 anion vacancies, in a cell of 32 formula units, as a (001) film at 0% strain: the host changes", "HfO2 with 4 X on cation sites and 2 anion vacancies, in a cell of 32 formula units, as a (001) film at 0% strain: the element X changes", "HfO2 with 4 Al on cation sites and 2 anion vacancies, in a cell of 32 formula units, as a (001) film: the strain changes"], "method": "Plane-wave PAW DFT in our DFT code, with static nuclei, in a neutral periodic cell of 32 formula units, Hf28Al4O62. Structures were searched with the learned potential PET-MAD, which also proposed the steps, and relaxed on r²SCAN+rVV10's forces at the k-point (¼, ¼, ¼). Values in r²SCAN, PBEsol and LDA are each relaxed again in that functional, on its own lattice, and HSE06's are single points on the r²SCAN+rVV10 structures. Energies, gaps and charges are taken on four k-points that include Γ, after a search for lower electronic states, which also tries spin in the main method, and in the others if the gap is narrow. A gap is between the last filled and the first empty level there, a defect's included. The smooth cutoff is centred at 570 eV, or 510 eV in HSE06. The film is a bulk cell with no surfaces, whose plane is held at this strain from the same composition's stress-free polar phase (positive is tensile). It can stretch and shear out of that plane. The polar phase's long axis is a, its polar and spacer layers alternate along b, and its polar axis is c. Space groups are those of the pure oxides. Each phase was tested for a plateau by relaxing its atoms further, towards 0.001 eV/Å, and then its cell if they moved, and any fall of over 0.5 meV per formula unit was kept. The cations are in one fixed quasi-random arrangement. Coordinations are Hoppe's effective ones, with their weighted bond lengths. PET-MAD tried each compensating vacancy or guest anion on each site in turn, separately in each stress-free phase. With several such vacancies that reaches only a few of their arrangements, so a phase's lowest one may lie several to tens of meV per formula unit under the one that is given. The search for the tetragonal phase leans against forms in which Hf and Zr lose their eighth bond, and of two searches for a sevenfold phase, one that keeps it whole is preferred to one that half collapses. Each rival phase is clamped to the same plane, in the lowest of the orientations that fit it best. The polar phase has the film's named orientation, and is listed again in its own lowest one, which is the fair match for its rivals. Lattices are in the first one's axes. The orientations that are tried follow the pure phase's shape and symmetry, so with dopants or vacancies an untried one can lie lower. The other methods keep the main one's orientations, which needn't be their lowest, as the functionals differ in how far they favour a denser one. A phase that wasn't found may last in an orientation that fits less well. Two cells' levels are lined up by the mean electrostatic potential at their O atoms. There is no vibrational, surface or interface energy.", "known_errors": ["The checks against measurements give mean differences, for r²SCAN+rVV10 unless another method is named. Our marks were set beforehand. A value's is in brackets, and changes between compositions or stresses have to be within 50% of their size, with 80% going the right way.", "The polar phase's lattice constants, against measured ones of HfO2 with Ce, Y or Zr and of ZrO2: 0.6% off on 16 values (mark 1%). This met our marks.", "The HSE06 gap, against a film of Hf0.5Zr0.5O2: 6% too high on 1 value (mark 10%). This met our marks.", "The tetragonal phase's energy over the monoclinic's at 0 K, against the heats of that change in hot HfO2 and ZrO2: 28% too high on 2 values (mark 30%); the change is 98% off. This missed our marks.", "Whether the dopants with which one lab found a high remanent polarisation (Y, La, Sr, Ba, Nd, Sm and Er) favour polar over monoclinic HfO2, at 6.25%, more than those with a low one (Al, Ga, In, Mg, Co and Ni): 42 of 42 pairs go the right way. This met our marks. The order within either group wasn't tested.", "Which way HfO2's phases move with more Y, Sr, Ba, Mg or Ce, against experiment: 5 of 6 go the right way. This met our marks. The wrong one is Mg's.", "Other dopants weren't checked, nor the effects of vacancies or strain.", "VASP's r²SCAN+rVV10 differs by 6% on 23 energies (of 36 meV per formula unit on average).", "In undoped crystals, on 33 energies (of 47 meV per formula unit on average), the differences from the RPA are 6% for r²SCAN+rVV10, 33% for r²SCAN, 13% for PBEsol, 35% for LDA and 50% for HSE06.", "A doped cell's stress-free phases are searched twice, the second time harder. So a lower form may remain.", "Another quasi-random arrangement of the dopants changed 84 energies between phases by 24% on average, and 28 meV per formula unit at most."], "doubts": ["Some of these results are doubtful; see the notes after them."], "energy_over_the_polar_phase_meV_per_formula_unit": {"monoclinic (P2₁/c)": {"r²SCAN+rVV10": -49.7, "r²SCAN": -50.4, "PBEsol": -61.4, "LDA": -59.8, "HSE06": -57.4, "methods_agree_on_the_sign": "yes"}, "antipolar orthorhombic (Pbca)": {"r²SCAN+rVV10": 5.4, "r²SCAN": 19.6, "PBEsol": 4.8, "LDA": -3.9, "HSE06": 17.5, "methods_agree_on_the_sign": "no"}, "tetragonal (P4₂/nmc)": {"r²SCAN+rVV10": -41.1, "r²SCAN": -40.0, "PBEsol": -40.1, "LDA": -45.3, "HSE06": -45.8, "methods_agree_on_the_sign": "yes"}, "non-polar orthorhombic (Pbcn)": {"r²SCAN+rVV10": 35.3, "r²SCAN": 7.2, "PBEsol": 32.5, "HSE06": -25.7, "methods_agree_on_the_sign": "no among these, but there is no value in LDA"}, "best-oriented polar": {"r²SCAN+rVV10": 0.0, "r²SCAN": 0.0, "PBEsol": 0.0, "LDA": 0.0, "HSE06": 0.0, "methods_agree_on_the_sign": "too close to tell"}}, "lowest_of_these": {"r²SCAN+rVV10": "monoclinic", "r²SCAN": "monoclinic", "PBEsol": "monoclinic", "LDA": "monoclinic", "HSE06": "monoclinic"}, "changes": {"from": "HfO2 with Al on 12.5% of the cation sites and compensating vacancies on 3.12% of the O sites, stress-free", "the monoclinic (P2₁/c) phase's energy over that of the polar phase in the film's named orientation, in meV per formula unit": {"r²SCAN+rVV10": 3.2, "r²SCAN": 8.6, "PBEsol": 2.8, "LDA": 0.0, "HSE06": 3.8, "methods_agree_on_the_sign": "too close to tell", "note": "In the other case a lower cell wasn't counted."}, "the antipolar orthorhombic (Pbca) phase's energy over that of the polar phase in the film's named orientation, in meV per formula unit": {"r²SCAN+rVV10": 9.1, "r²SCAN": 12.4, "PBEsol": 7.5, "LDA": 5.0, "HSE06": 4.6, "methods_agree_on_the_sign": "yes", "note": "In the other case a lower cell wasn't counted."}, "the tetragonal (P4₂/nmc) phase's energy over that of the polar phase in the film's named orientation, in meV per formula unit": {"r²SCAN+rVV10": 6.3, "r²SCAN": 7.7, "PBEsol": 5.6, "LDA": 6.2, "HSE06": 6.8, "methods_agree_on_the_sign": "yes", "note": "In the other case the tetragonal cell has lost many of its eighth bonds, and a lower cell wasn't counted."}, "the non-polar orthorhombic (Pbcn) phase's energy over that of the polar phase in the film's named orientation, in meV per formula unit": {"r²SCAN+rVV10": 18.3, "r²SCAN": 22.4, "PBEsol": 15.5, "HSE06": 8.5, "methods_agree_on_the_sign": "yes among these, but there is no value in LDA", "note": "In the other case a lower cell wasn't counted. Its record lists a further doubt on this."}, "the polar phase's gap, in eV": {"r²SCAN+rVV10": -0.01, "r²SCAN": -0.01, "PBEsol": -0.01, "LDA": 0.0, "HSE06": -0.01, "methods_agree_on_the_sign": "too close to tell", "note": "In the other case a lower cell wasn't counted."}, "the polar phase's last filled and first empty levels, in eV": {"HSE06": [0.0, -0.01]}}, "phases": {"polar orthorhombic (Pca2₁)": {"search": "PET-MAD relaxed 17 starts, of which 16 kept this phase, and r²SCAN+rVV10 refined 1.", "r²SCAN+rVV10": {"a_b_c_A": [5.248, 4.973, 5.027], "angles_deg": [90.6, 90.1, 90.0], "volume_per_cation_site_A3": 32.79, "by_element": {"Al": {"coordination": 5.0, "bond_A": 1.887, "bader_charge_e": 2.59}, "Hf": {"coordination": 6.3, "bond_A": 2.113, "bader_charge_e": 2.72}, "O": {"coordination": 3.1, "bond_A": 2.078, "bader_charge_e": -1.4}}, "mean_anion_shifts_from_fluorite_A": {"tetragonal_along_a": 0.377, "polar_along_c": 0.2, "antipolar_along_c": 0.279}, "mean_stress_in_the_plane_GPa": 0.1, "rms_shift_from_the_pure_phase_A": 0.23}, "r²SCAN": {"a_b_c_A": [5.278, 4.982, 5.047], "angles_deg": [90.5, 90.2, 90.0]}, "PBEsol": {"a_b_c_A": [5.243, 4.976, 5.025], "angles_deg": [90.6, 90.1, 90.0]}, "LDA": {"a_b_c_A": [5.182, 4.937, 4.979], "angles_deg": [90.6, 90.1, 90.0]}, "gap_eV": {"r²SCAN+rVV10": 4.34, "r²SCAN": 4.42, "PBEsol": 3.86, "LDA": 3.81, "HSE06": 5.5}, "lowest_sites_found": [{"what": "anion vacancy", "bonded_sites": ["Al", "Hf", "Hf", "Hf"], "nearest_dopant_A": 2.1, "nearest_vacancy_A": 6.0}, {"what": "anion vacancy", "bonded_sites": ["Al", "Al", "Hf", "Hf"], "nearest_dopant_A": 2.1, "nearest_vacancy_A": 6.0}]}, "monoclinic (P2₁/c)": {"search": "PET-MAD relaxed 18 starts, of which 18 kept this phase, and r²SCAN+rVV10 refined 2.", "r²SCAN+rVV10": {"a_b_c_A": [5.248, 4.973, 5.169], "angles_deg": [98.6, 88.2, 90.0], "volume_per_cation_site_A3": 33.33, "by_element": {"Al": {"coordination": 5.4, "bond_A": 1.927, "bader_charge_e": 2.6}, "Hf": {"coordination": 6.5, "bond_A": 2.116, "bader_charge_e": 2.71}, "O": {"coordination": 3.3, "bond_A": 2.087, "bader_charge_e": -1.39}}, "mean_stress_in_the_plane_GPa": 2.3}, "r²SCAN": {"a_b_c_A": [5.278, 4.982, 5.195], "angles_deg": [98.8, 88.0, 90.0]}, "PBEsol": {"a_b_c_A": [5.243, 4.976, 5.183], "angles_deg": [98.8, 88.2, 90.0]}, "LDA": {"a_b_c_A": [5.182, 4.937, 5.133], "angles_deg": [98.7, 88.3, 90.0]}, "gap_eV": {"r²SCAN+rVV10": 4.45, "r²SCAN": 4.47, "PBEsol": 3.9, "LDA": 3.88, "HSE06": 5.55}, "last_filled_and_first_empty_levels'_shifts_from_the_polar_phase_eV": {"HSE06": [-0.01, 0.04]}, "lowest_sites_found": [{"what": "anion vacancy", "bonded_sites": ["Al", "Al", "Hf", "Hf"], "nearest_dopant_A": 2.2, "nearest_vacancy_A": 2.9}, {"what": "anion vacancy", "bonded_sites": ["Al", "Hf", "Hf"], "nearest_dopant_A": 2.1, "nearest_vacancy_A": 2.9}]}, "antipolar orthorhombic (Pbca)": {"search": "PET-MAD relaxed 18 starts, of which 18 kept this phase, and r²SCAN+rVV10 refined 2.", "r²SCAN+rVV10": {"a_b_c_A": [5.248, 4.973, 4.985], "angles_deg": [90.1, 88.8, 90.0], "volume_per_cation_site_A3": 32.52, "by_element": {"Al": {"coordination": 5.2, "bond_A": 1.941, "bader_charge_e": 2.59}, "Hf": {"coordination": 6.6, "bond_A": 2.127, "bader_charge_e": 2.72}, "O": {"coordination": 3.3, "bond_A": 2.099, "bader_charge_e": -1.4}}, "mean_stress_in_the_plane_GPa": 4.3}, "r²SCAN": {"a_b_c_A": [5.278, 4.982, 4.999], "angles_deg": [90.1, 88.5, 90.0]}, "PBEsol": {"a_b_c_A": [5.243, 4.976, 4.985], "angles_deg": [90.1, 88.8, 90.0]}, "LDA": {"a_b_c_A": [5.182, 4.937, 4.943], "angles_deg": [90.2, 88.9, 90.0]}, "gap_eV": {"r²SCAN+rVV10": 4.42, "r²SCAN": 4.45, "PBEsol": 3.93, "LDA": 3.9, "HSE06": 5.54}, "last_filled_and_first_empty_levels'_shifts_from_the_polar_phase_eV": {"HSE06": [0.08, 0.13]}, "lowest_sites_found": [{"what": "anion vacancy", "bonded_sites": ["Al", "Hf", "Hf"], "nearest_dopant_A": 2.1, "nearest_vacancy_A": 2.9}, {"what": "anion vacancy", "bonded_sites": ["Al", "Al", "Hf", "Hf"], "nearest_dopant_A": 2.2, "nearest_vacancy_A": 2.9}]}, "tetragonal (P4₂/nmc)": {"search": "PET-MAD relaxed 17 starts, of which 17 kept this phase, and r²SCAN+rVV10 refined 1.", "r²SCAN+rVV10": {"a_b_c_A": [5.248, 4.973, 5.022], "angles_deg": [90.4, 88.2, 90.0], "volume_per_cation_site_A3": 32.74, "by_element": {"Al": {"coordination": 4.3, "bond_A": 1.813, "bader_charge_e": 2.58}, "Hf": {"coordination": 6.5, "bond_A": 2.12, "bader_charge_e": 2.73}, "O": {"coordination": 3.1, "bond_A": 2.07, "bader_charge_e": -1.4}}, "mean_stress_in_the_plane_GPa": -1.5, "rms_shift_from_the_pure_phase_A": 0.39, "share_of_Hf_and_Zr_with_eight_bonds_of_those_that_vacancies_allow": 0.38}, "r²SCAN": {"a_b_c_A": [5.278, 4.982, 5.032], "angles_deg": [90.4, 88.2, 90.0]}, "PBEsol": {"a_b_c_A": [5.243, 4.976, 5.022], "angles_deg": [90.4, 88.1, 90.0]}, "LDA": {"a_b_c_A": [5.182, 4.937, 4.982], "angles_deg": [90.3, 88.1, 90.0]}, "gap_eV": {"r²SCAN+rVV10": 4.71, "r²SCAN": 4.74, "PBEsol": 4.18, "LDA": 4.14, "HSE06": 5.91}, "last_filled_and_first_empty_levels'_shifts_from_the_polar_phase_eV": {"HSE06": [-0.03, 0.39]}, "lowest_sites_found": [{"what": "anion vacancy", "bonded_sites": ["Al", "Hf", "Hf", "Hf"], "nearest_dopant_A": 2.1, "nearest_vacancy_A": 5.7}, {"what": "anion vacancy", "bonded_sites": ["Al", "Al", "Hf", "Hf"], "nearest_dopant_A": 2.0, "nearest_vacancy_A": 5.7}]}, "non-polar orthorhombic (Pbcn)": {"search": "PET-MAD relaxed 19 starts, of which 17 kept this phase, and r²SCAN+rVV10 refined 1.", "r²SCAN+rVV10": {"a_b_c_A": [5.248, 4.973, 5.525], "angles_deg": [91.7, 90.0, 90.0], "volume_per_cation_site_A3": 36.03, "by_element": {"Al": {"coordination": 4.8, "bond_A": 1.876, "bader_charge_e": 2.59}, "Hf": {"coordination": 5.7, "bond_A": 2.088, "bader_charge_e": 2.73}, "O": {"coordination": 2.8, "bond_A": 2.056, "bader_charge_e": -1.4}}, "mean_stress_in_the_plane_GPa": 6.3}, "r²SCAN": {"a_b_c_A": [5.278, 4.982, 5.558], "angles_deg": [91.8, 90.1, 90.0]}, "PBEsol": {"a_b_c_A": [5.243, 4.976, 5.534], "angles_deg": [91.8, 90.2, 90.0]}, "gap_eV": {"r²SCAN+rVV10": 4.47, "r²SCAN": 4.58, "PBEsol": 4.09, "HSE06": 5.66}, "last_filled_and_first_empty_levels'_shifts_from_the_polar_phase_eV": {"HSE06": [-0.21, -0.05]}, "lowest_sites_found": [{"what": "anion vacancy", "bonded_sites": ["Al", "Al", "Hf"], "nearest_dopant_A": 2.0, "nearest_vacancy_A": 2.7}, {"what": "anion vacancy", "bonded_sites": ["Al", "Hf", "Hf"], "nearest_dopant_A": 2.2, "nearest_vacancy_A": 2.7}]}, "best-oriented polar": {"search": "PET-MAD relaxed 18 starts, of which 18 kept this phase, and r²SCAN+rVV10 refined 3.", "r²SCAN+rVV10": {"a_b_c_A": [5.248, 4.973, 5.027], "angles_deg": [90.6, 90.1, 90.0], "volume_per_cation_site_A3": 32.79, "by_element": {"Al": {"coordination": 5.0, "bond_A": 1.887, "bader_charge_e": 2.59}, "Hf": {"coordination": 6.3, "bond_A": 2.113, "bader_charge_e": 2.72}, "O": {"coordination": 3.1, "bond_A": 2.078, "bader_charge_e": -1.4}}, "mean_stress_in_the_plane_GPa": 0.1}, "r²SCAN": {"a_b_c_A": [5.278, 4.982, 5.047], "angles_deg": [90.5, 90.2, 90.0]}, "PBEsol": {"a_b_c_A": [5.243, 4.976, 5.025], "angles_deg": [90.6, 90.1, 90.0]}, "LDA": {"a_b_c_A": [5.182, 4.937, 4.979], "angles_deg": [90.6, 90.1, 90.0]}, "gap_eV": {"r²SCAN+rVV10": 4.34, "r²SCAN": 4.42, "PBEsol": 3.86, "LDA": 3.81, "HSE06": 5.5}, "last_filled_and_first_empty_levels'_shifts_from_the_polar_phase_eV": {"HSE06": [0.0, 0.0]}}}, "r²SCAN+rVV10_structure_of_the_polar_phase": {"cell_A": [[10.495, 0.0, 0.0], [0.0, 9.946, 0.0], [-0.02, -0.098, 10.053]], "fractional_positions": {"Al": "0.0183 0.9831 0.0297; 0.2109 0.5023 0.2666; 0.5622 0.4796 0.4966; 0.4780 0.7663 0.7678", "Hf": "0.0203 0.0075 0.4951; 0.9826 0.2362 0.2372; 0.9702 0.2441 0.7402; 0.0162 0.5086 0.0042; 0.0118 0.5011 0.4994; 0.9824 0.7385 0.2500; 0.9875 0.7517 0.7575; 0.2376 0.0192 0.2441; 0.2518 0.9873 0.7499; 0.2758 0.2674 0.0244; 0.2667 0.2502 0.5026; 0.2288 0.5021 0.7563; 0.2600 0.7486 0.9986; 0.2572 0.7432 0.4804; 0.5071 0.0146 0.0082; 0.5135 0.9979 0.4997; 0.4916 0.2657 0.2657; 0.4809 0.2458 0.7485; 0.5233 0.5220 0.9777; 0.4786 0.7291 0.2448; 0.7299 0.0031 0.2410; 0.7252 0.0042 0.7514; 0.7644 0.2392 0.9940; 0.7663 0.2266 0.4895; 0.7305 0.5082 0.2393; 0.7371 0.5141 0.7416; 0.7664 0.7490 0.9942; 0.7668 0.7433 0.5037", "O": "0.1331 0.1376 0.0998; 0.1153 0.1467 0.3712; 0.1374 0.1421 0.6473; 0.0746 0.4047 0.1769; 0.1799 0.4081 0.4247; 0.0660 0.4056 0.6749; 0.1744 0.4013 0.9222; 0.1419 0.6388 0.1279; 0.0991 0.6360 0.3748; 0.1572 0.6306 0.6188; 0.1161 0.6455 0.8774; 0.0687 0.9063 0.1813; 0.1836 0.9109 0.4149; 0.0833 0.8971 0.6626; 0.1611 0.9261 0.9226; 0.3914 0.1287 0.1350; 0.3639 0.1146 0.3802; 0.3878 0.1001 0.6305; 0.3398 0.1257 0.8803; 0.3191 0.3678 0.1938; 0.4380 0.3595 0.4396; 0.3213 0.3500 0.6727; 0.4274 0.3569 0.9206; 0.3965 0.6308 0.0842; 0.3313 0.6184 0.3391; 0.3761 0.6197 0.8283; 0.3191 0.8600 0.1588; 0.4276 0.8381 0.4158; 0.3341 0.8216 0.6616; 0.4110 0.8682 0.9012; 0.6395 0.1438 0.1234; 0.6122 0.1331 0.3737; 0.6353 0.1375 0.6237; 0.6013 0.1443 0.8759; 0.5702 0.4088 0.1538; 0.6794 0.3851 0.4033; 0.5717 0.4035 0.6668; 0.6864 0.4113 0.9132; 0.6396 0.6453 0.1133; 0.5909 0.6113 0.3612; 0.6426 0.6174 0.5961; 0.6143 0.6631 0.8523; 0.5628 0.9045 0.1723; 0.6790 0.8994 0.4208; 0.5699 0.8897 0.6739; 0.6751 0.9156 0.9322; 0.8913 0.0941 0.1061; 0.8660 0.0988 0.3614; 0.8849 0.1002 0.6132; 0.8553 0.1175 0.8571; 0.8219 0.3380 0.1686; 0.9305 0.3347 0.4194; 0.8210 0.3452 0.6606; 0.9371 0.3384 0.9229; 0.8855 0.6026 0.1251; 0.8520 0.6045 0.3763; 0.8965 0.6132 0.6281; 0.8666 0.6098 0.8752; 0.8163 0.8357 0.1781; 0.9339 0.8411 0.4291; 0.8205 0.8411 0.6828; 0.9314 0.8533 0.9343"}}, "notes_on_the_results": {"doubts": ["Of two searches for the stress-free polar phase, before any neutral vacancy was added, the less distorted cell was kept, which lay 17% of the way to another phase or variant. The other, at 26%, was 27 meV per formula unit lower in r²SCAN+rVV10.", "The cell that is listed as tetragonal is so only on average. It has distorted with the cell's own period, and only 38% of the Hf and Zr that could have eight bonds keep them. An undistorted tetragonal phase would lie higher.", "In LDA, the Pbcn phase relaxed to a structure nearer to the monoclinic phase. It ended 0.21 Å rms from the pure monoclinic phase, with 0 atoms over 0.7 Å from its sites, and 22% of the way to the Pbcn phase."]}, "run_times": ["one phase's search with PET-MAD, and its r²SCAN+rVV10 relaxations in our DFT code, 5 runs (94 atoms): 1,543 to 2,860 s each on 4 vCPUs (AMD EPYC).", "one phase's search with PET-MAD, and its r²SCAN+rVV10 relaxations in our DFT code, 5 runs (94 atoms): 2,446 to 3,570 s each on 8 vCPUs (AMD EPYC).", "tighter r²SCAN+rVV10 relaxations of the phases in our DFT code, 7 runs (94 atoms): 55 to 219 s each on 8 vCPUs (AMD EPYC 9755, Intel Xeon).", "one phase's r²SCAN+rVV10 relaxations in our DFT code as a clamped film, with starts and steps from PET-MAD, 6 runs (94 atoms): 210 to 310 s each on 8 vCPUs (AMD EPYC, AMD EPYC 9755, Intel Xeon).", "r²SCAN+rVV10 single points in our DFT code, with a search for lower electronic states and Bader charges (94 atoms): 2,654 s on 8 vCPUs (AMD EPYC 9755).", "the phases, bands and saddle relaxed again in r²SCAN, in our DFT code, with steps from PET-MAD (94 atoms): 4,082 s on 8 vCPUs (AMD EPYC 9755).", "tighter r²SCAN relaxations of the phases in our DFT code (94 atoms): 433 s on 8 vCPUs (AMD EPYC 9755).", "r²SCAN single points in our DFT code, with a search for lower electronic states (94 atoms): 1,249 s on 8 vCPUs (AMD EPYC 9755).", "the phases, bands and saddle relaxed again in PBEsol, in our DFT code, with steps from PET-MAD (94 atoms): 1,590 s on 8 vCPUs (AMD EPYC 9755).", "tighter PBEsol relaxations of the phases in our DFT code (94 atoms): 288 s on 8 vCPUs (AMD EPYC 9755).", "PBEsol single points in our DFT code, with a search for lower electronic states (94 atoms): 295 s on 8 vCPUs (AMD EPYC 9755).", "the phases, bands and saddle relaxed again in LDA, in our DFT code, with steps from PET-MAD (94 atoms): 1,530 s on 8 vCPUs (AMD EPYC 9755).", "tighter LDA relaxations of the phases in our DFT code (94 atoms): 234 s on 8 vCPUs (AMD EPYC 9755).", "LDA single points in our DFT code, with a search for lower electronic states (94 atoms): 201 s on 8 vCPUs (AMD EPYC 9755).", "HSE06 single points in our DFT code, with a search for lower electronic states (94 atoms): 96 s on one H100."]}